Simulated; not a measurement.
{"formula": "Ba2HI2F", "space_group": "P-4m2", "property": "relaxed structure and formation energy", "method": {"name": "r²SCAN+rVV10", "program": "dft"}, "notes": ["A learned potential took the relaxation's first steps, and DFT finished it. No distortion of lower symmetry was looked for, except any that an order of spins or orbitals brings, so the crystal may be unstable against one.", "The values with spin–orbit coupling rest on a further run, with no atom moved. All the others leave it out.", "The hull is built from a list of measured and predicted phases of these elements, in the same method. Most of those were relaxed by a learned potential and then loosely by DFT, which in a few left the potential's cell as it was.", "The formation energy is relative to bcc Ba, H₂ molecules, solid I₂ and F₂ molecules.", "Our list of phases has no other structure of this formula, so none was compared.", "The gap of a halide in r²SCAN+rVV10 is typically 25 to 35% too narrow, by our tests.", "With spin–orbit coupling a gap in r²SCAN+rVV10 is usually too narrow, so it needn't be nearer the real one than the gap without."], "structure": {"cell": {"a": 4.689, "c": 7.743}, "sites": [["Ba", "2g", 0, 0.5, 0.1703], ["H", "1a", 0, 0, 0], ["I", "2g", 0, 0.5, 0.6567], ["F", "1b", 0.5, 0.5, 0]], "relaxed_in": "r²SCAN+rVV10", "before_relaxation": {"source": "a calculated one from the Open Quantum Materials Database", "space_group": "P-4m2", "cell": {"a": 4.683, "c": 7.974}, "sites": [["Ba", "2g", 0, 0.5, 0.1706], ["H", "1a", 0, 0, 0], ["I", "2g", 0, 0.5, 0.6556], ["F", "1b", 0.5, 0.5, 0]]}}, "values": {"formation_energy_eV_per_atom": -2.355, "energy_above_hull_meV_per_atom": 0, "cohesive_energy_eV_per_atom": 4.12, "band_gap_eV": 4.0, "gap_is_direct": true, "least_direct_gap_eV": 4.0, "density_g_per_cm3": 5.35, "volume_Å3_per_atom": 28.38, "magnetic_order": "none", "formation_energy_with_spin_orbit_eV_per_atom": -2.346, "band_gap_with_spin_orbit_eV": 3.85, "least_direct_gap_with_spin_orbit_eV": 3.86, "dimensions_of_bonding": 3, "is_polar": false, "nearest_neighbours_Å": {"Ba–F": 2.69, "Ba–H": 2.69, "H–I": 3.54}, "neighbours": {"Ba": "2 H at 2.69 Å, 2 F at 2.69 Å (F–Ba–F 121°) and 5 I (4 at 3.58 and 1 at 3.77 Å) [1 more I at 3.98 Å]", "H": "4 Ba at 2.69 Å", "I": "2 H at 3.54 Å, 2 F at 3.54 Å and 5 Ba (4 at 3.58 and 1 at 3.77 Å)", "F": "4 Ba at 2.69 Å"}, "lowest_mixture_of_other_formulas": [{"formula": "BaIF", "space_group": "P4/nmm", "share_of_atoms": 0.5, "formation_energy_eV_per_atom": -3.238, "structure_is_from": "the Materials Project"}, {"formula": "BaHI", "space_group": "P4/nmm", "share_of_atoms": 0.5, "formation_energy_eV_per_atom": -1.47, "structure_is_from": "the Materials Project"}], "energy_above_that_mixture_meV_per_atom": -1}, "notes_on_the_results": {"notes": ["Through its 2 H, 5 I and 2 F, Ba shares faces with 4 Ba, edges with 8 Ba, and corners with 4 Ba.", "No moments survive from a start with parallel spins.", "The band gap is direct, at Z."], "on_the_method": {"known_error": "On compounds with a large volume per atom in our tests, it missed measured formation enthalpies by 0.06 eV per atom and volumes by 1.7% on average. Its competing phases and elements may have used any of our builds. Put on one zero, their energies agreed within 0.13 meV per atom in nine of ten, but about one magnetic run in fifty ended in another state."}}, "run_times": {"relaxation_and_ground_state": ["The learned potential PET-MAD, first guess at the structure, which DFT may not use (6 atoms): 10 s on 4 vCPUs (AMD EPYC).", "r²SCAN+rVV10 single point, 3 runs (6 atoms): from 9 s (75 k-points, spin-polarised) to 15 s (216 k-points) on 4 vCPUs (Intel Xeon), summing to 33 s.", "r²SCAN+rVV10 relaxation (6 atoms, 75 k-points, 5 steps): 18 s on 4 vCPUs (Intel Xeon).", "r²SCAN+rVV10 single point with band energies, 2 runs (6 atoms, 75 k-points): 15 s (bands at 63 k-points) and 19 s (bands at 28 k-points) on 4 vCPUs (Intel Xeon).", "r²SCAN+rVV10+SOC single point with band energies (6 atoms, 36 k-points, bands at 11 k-points): 14 s on 4 vCPUs (Intel Xeon).", "r²SCAN+rVV10+SOC single point with band energies (6 atoms, 36 k-points, with a search for the band edges over many further k-points): 10 s on 16 vCPUs (Intel Xeon).", "Together these used 9.9 vCPU-minutes."]}}